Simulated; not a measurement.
{"formula": "LaCoO3", "space_group": "R-3c", "property": "phonon spectrum", "method": {"name": "harmonic phonons by finite displacements in r²SCAN+U", "program": "The DFT code for the forces and phonopy 4.13 for the interpolation, with our own scripts for the force constants and sums", "known_error": "In our tests of r²SCAN on insulators without moments, the highest optical frequency at Γ, without any longitudinal shift, was typically 1.3% from the measured one (91 crystals) and the entropy at 298 K 1.2% (62), with nine in ten within about 6 and 4%, but one soft polar mode was 30% too low."}, "notes": ["The force constants are from frozen waves at 4 distinct wavevectors, on a superlattice that is at least 10 Å across.", "The LO–TO splitting is from Born charges and ε∞ found by perturbation theory with PBEsol+U, on the crystal as relaxed in PBEsol+U, with a U of 3.32 eV on Co, so the longitudinal modes and the highest frequency are less sure than the rest.", "The sums over the modes are given whether or not the crystal survives to each temperature, and leave out anharmonicity, thermal expansion and the spins' part.", "An instability between the calculated wavevectors could be missed, as could a weak one to a uniform strain.", "The Debye temperature is that of a Debye spectrum with the same mean frequency, and can lie far from the usual one, which rests on the sound waves.", "Wavevectors q are in the reciprocal axes of the conventional cell.", "The remaining notes are on the crystal's structure and ground state.", "In a compound of low-spin Fe, Co or Ni without moments, the gap in r²SCAN+U can be too wide as well as too narrow."], "caution": "Some of these results are doubtful; see the notes after them.", "structure": {"cell": {"a": 5.436, "c": 13.083}, "sites": [["La", "6a", 0, 0, 0.25], ["Co", "6b", 0, 0, 0], ["O", "18e", 0.4491, 0, 0.25]], "relaxed_in": "r²SCAN+U (U = 2.3 eV on Co)", "starting_structure": "a calculated one from the Materials Project"}, "values": {"has_imaginary_modes": false, "highest_frequency_cm-1": 688, "optical_frequencies_at_gamma_cm-1": [28, 28, 133, 146, 164, 164, 171, 171, 244, 251, 251, 306, 351, 351, 355, 368, 398, 399, 399, 423, 423, 530, 530, 541, 554, 554, 686], "frequencies_at_zone_boundary_cm-1": {"q = (0, 1/2, 1)": [65, 87, 103, 122, 128, 140, 192, 199, 202, 230, 243, 267, 277, 300, 302, 311, 335, 344, 347, 372, 401, 425, 485, 499, 520, 536, 545, 546, 629, 665], "q = (1/2, 0, 1/2)": [89, 89, 116, 116, 128, 128, 164, 164, 193, 193, 246, 246, 277, 277, 314, 314, 334, 334, 362, 362, 402, 402, 493, 493, 534, 534, 536, 536, 679, 679], "q = (0, 0, 3/2)": [116, 116, 116, 116, 132, 132, 201, 201, 201, 201, 275, 275, 303, 303, 303, 303, 308, 308, 406, 406, 406, 406, 433, 433, 535, 535, 535, 535, 675, 675]}, "dispersion_cm-1": {"(ζ, 0, 0)": {"ζ = 0": [0, 0, 0, 28, 28, 133, 146, 164, 164, 171, 203, 244, 251, 257, 306, 351, 355, 368, 368, 398, 399, 423, 423, 455, 530, 530, 541, 554, 643, 686], "ζ = 3/4*": [90, 98, 112, 120, 140, 141, 177, 191, 193, 199, 232, 268, 275, 295, 304, 330, 331, 350, 353, 377, 404, 407, 464, 473, 529, 531, 533, 551, 659, 677], "ζ = 3/2": [65, 87, 103, 122, 128, 140, 192, 199, 202, 230, 243, 267, 277, 300, 302, 311, 335, 344, 347, 372, 401, 425, 485, 499, 520, 536, 545, 546, 629, 665]}, "(ζ, ζ, 0)": {"ζ = 0": [0, 0, 0, 28, 28, 133, 146, 164, 164, 171, 203, 244, 251, 257, 306, 351, 355, 368, 368, 398, 399, 423, 423, 455, 530, 530, 541, 554, 643, 686], "ζ = 1/3*": [79, 95, 97, 116, 132, 140, 171, 193, 208, 226, 248, 249, 264, 283, 298, 327, 334, 340, 358, 366, 408, 410, 493, 496, 525, 532, 539, 541, 663, 667], "ζ = 1/2": [65, 87, 103, 122, 128, 140, 192, 199, 202, 230, 243, 267, 277, 300, 302, 311, 335, 344, 347, 372, 401, 425, 485, 499, 520, 536, 545, 546, 629, 665]}, "(0, 0, ζ)": {"ζ = 0": [0, 0, 0, 28, 28, 133, 164, 164, 171, 171, 193, 244, 251, 251, 351, 351, 355, 363, 368, 398, 399, 399, 423, 423, 530, 530, 554, 554, 634, 686], "ζ = 3/4*": [76, 76, 110, 110, 117, 129, 169, 169, 186, 186, 203, 261, 270, 270, 334, 334, 341, 350, 398, 398, 398, 414, 420, 420, 527, 527, 550, 550, 649, 686], "ζ = 3/2": [116, 116, 116, 116, 132, 132, 201, 201, 201, 201, 275, 275, 303, 303, 303, 303, 308, 308, 406, 406, 406, 406, 433, 433, 535, 535, 535, 535, 675, 675]}}, "density_of_states": {"bin_width_cm-1": 40, "percent_of_modes": [0, 2, 10, 8, 9, 6, 8, 8, 10, 7, 5, 2, 4, 13, 0, 0, 5, 1]}, "mean_frequency_cm-1": 325, "mean_frequency_by_element_cm-1": {"La": 134, "Co": 310, "O": 393}, "debye_temperature_of_the_mean_frequency_K": 623, "widest_gap_cm-1": 74, "branch_groups": [{"branches": 24, "range_cm-1": [0, 499], "kinetic_energy_percent": {"O": 52, "La": 25, "Co": 23}}, {"branches": 4, "range_cm-1": [520, 555], "kinetic_energy_percent": {"O": 92}}, {"branches": 2, "range_cm-1": [629, 688], "kinetic_energy_percent": {"O": 94}}], "zero_point_energy_meV_per_atom": 60.4, "vibrational_free_energy_meV_per_atom": {"50 K": 60, "100 K": 59, "200 K": 49, "298 K": 32, "600 K": -59, "1000 K": -236}, "vibrational_entropy_J_per_K_mol_atoms": {"50 K": 1.3, "100 K": 5.0, "200 K": 13.5, "298 K": 20.7, "600 K": 36.1, "1000 K": 48.3}, "isochoric_heat_capacity_J_per_K_mol_atoms": {"50 K": 3.0, "100 K": 8.4, "200 K": 16.1, "298 K": 19.9, "600 K": 23.4, "1000 K": 24.4}, "isochoric_specific_heat_at_298_K_J_per_g_K": 0.405, "mean_on_site_force_constant_N_per_m": {"La": 181, "Co": 376, "O": 170}, "rms_displacement_along_one_axis_at_298_K_Å": null, "rms_displacement_along_one_axis_at_0_K_Å": null, "rms_displacement_by_axis_at_298_K_Å": null}, "measured": ["Measured: Debye temperature 480 K.", "Measured: heat capacity 106 J/(mol K) (298 K).", "Measured: heat capacity 106 J/(mol K), or 21.3 J/(K·mol of atoms) (298 K).", "Measured: highest zone-centre phonon 677 cm⁻¹ (Raman)."], "ground_state": {"method": "r²SCAN+U", "program": "dft", "energy_above_hull_meV_per_atom": 0, "magnetic_order": "none"}, "notes_on_the_results": {"notes": ["No mode is imaginary at the wavevectors that were calculated. Between them the interpolation dips to 11i cm⁻¹ in a few modes, which is probably its own error.", "The optical frequencies at Γ are without the shift of the longitudinal modes, which takes none above the highest.", "The zone's boundary is listed only where a wave doubles the cell. The softest mode there has 62% of its kinetic energy on La and 38% on O. O moves furthest.", "The displacements are unsettled and may be far off, and the sums at 50 to 200 K are less sure than the rest, since they rest on the longest waves, which the interpolation makes too soft.", "The dispersion's lines are in the reciprocal axes of the conventional cell, and run from Γ up to the wave that doubles the primitive cell. A point with * is interpolated, which is least sure for the lowest branches, and can make a real mode imaginary. At ζ = 0 the longitudinal modes have their shift for that direction. Here the interpolation may well make the lowest modes too soft.", "The remaining notes are on the crystal's structure and ground state.", "It has no moments but a trace, of 0.08 μB. Its two spins still fill differently shaped orbitals. That is a mixture of low and high spin, which this method can give near a spin crossover, and which may not be real."]}, "run_times": {"this_property": ["r²SCAN+U single point (10 atoms, 6×6×6 k-mesh, spin-polarised): 18 s on 4 vCPUs (AMD EPYC).", "r²SCAN+U single point, 29 runs (spin-polarised): from 23 s (10 atoms, 6×6×6 k-mesh) to 88 s (20 atoms, 108 k-points) on 16 vCPUs (AMD EPYC), summing to 23 min.", "PBEsol+U single point, 3 runs (10 atoms): from 7 s (108 k-points, spin-polarised) to 8 s (8×8×8 k-mesh) on 4 vCPUs (AMD EPYC), summing to 22 s.", "PBEsol+U relaxation (10 atoms, 196 k-points, 5 steps): 7 s on 4 vCPUs (AMD EPYC).", "PBEsol+U single point with band energies, 2 runs (10 atoms, 7×7×7 k-mesh): 7 s (bands at 8 k-points) and 9 s (bands at 117 k-points) on 4 vCPUs (AMD EPYC).", "PBEsol+U DFPT permittivity and Born charges with their ground state (10 atoms, 6×6×6 k-mesh, 6×6×6 k-mesh for the field's response in a reduced basis, 10×10×10 k-mesh for the sum of the electric susceptibility): 49 s on 16 vCPUs (AMD EPYC).", "phonopy, phonon spectrum and thermal properties from given force constants (10 atoms): 3 s on 4 vCPUs (AMD EPYC).", "phonopy, phonon density of states from given force constants (10 atoms): 2 s on 4 vCPUs (AMD EPYC).", "phonopy, phonon dispersion from given force constants (10 atoms): 2 s on 4 vCPUs (AMD EPYC).", "Together these used 6.5 vCPU-hours."]}}